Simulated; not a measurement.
{"formula": "Bi2MnCrO6", "space_group": "P1", "property": "surface energy and band edges", "of": {"face": "(1 1 0)", "terminations": ["O, with O at 0.35 Å, O at 0.44 Å and 2 Bi at 1.12 Å beneath it as cut", "O, with O at 0.94 Å and O at 1.15 Å beneath it as cut"]}, "method": {"name": "r²SCAN+U (U = 1.7 eV on Mn and 1 eV on Cr) on a slab, with HSE06 for the band edges that are marked so", "program": "dft", "known_error": "Magnets with a gap are untested, and on ten faces of other crystals ionisation energies were on average 0.8 eV too low in r²SCAN and 0.4 eV off in HSE06, and up to 1.7 and 1.1 too low. No slab in those tests had a U."}, "notes": ["The slab was started in the crystal's magnetic order, and no other was tried at the face.", "The moments are sizes, for each element's outermost atoms, however deep those lie. Each is within a sphere whose radius is about 0.4 of its atom's shortest bond, so a change in that bond at the face changes the value by that alone.", "The cut parts a slightly buckled plane of atoms, and a face that ends in the whole plane can have very different values.", "The slab's two sides differ, so its energy and stress are their means, and any pair of numbers is in the order of the terminations.", "In the slab's middle, the orbitals that have a U started from the crystal's own filling. Near its faces they went on from a thinner slab's, which had started from that too. The free atoms were slightly shaken. The outer ions' other fillings weren't searched, and one may lie lower.", "The slab is bare and stoichiometric. A learned potential (PET-OMat) chose its cut and starting positions, from which r²SCAN+U relaxed it, with its middle held. A reconstruction may have been missed.", "The remaining notes are on the crystal's structure and ground state.", "In our tests on oxides, the gap in r²SCAN with a U missed measured ones by 0.5 eV on average, and was about as often too wide as too narrow.", "r²SCAN+U can choose the wrong magnetic order, or give one to a crystal that really has none."], "caution": "Some of these results are doubtful; see the notes after them.", "values": {"mean_surface_energy_J_per_m2": 0.9, "ionisation_energy_eV": [4.5, 4.54], "electron_affinity_eV": [3.76, 3.8], "ionisation_energy_hse06_eV": [5.16, 5.13], "electron_affinity_hse06_eV": [3.11, 3.07], "mean_tensile_surface_stress_averaged_over_directions_N_per_m": 0.6, "outer_atoms_move_out_from_slab_middle_A": [{"O": -0.01}, {"O": -0.55}], "moment_within_spheres_of_topmost_atoms_μB": [{"Mn": 3.19, "Cr": 2.42}, {"Mn": 3.25, "Cr": 2.28}], "their_moment_within_spheres_in_the_crystal_μB": [{"Mn": 3.36, "Cr": 2.43}, {"Mn": 3.36, "Cr": 2.43}]}, "structure": {"cell": {"a": 5.392, "b": 5.451, "c": 5.637, "alpha": 118.69, "beta": 117.7, "gamma": 90.14}, "sites": [["Bi", "1a", 0, 0, 0], ["Bi", "1a", 0.4858, 0.5043, 0.0018], ["Mn", "1a", 0.7693, 0.3329, 0.5554], ["Cr", "1a", 0.2806, 0.8421, 0.5664], ["O", "1a", 0.0765, 0.1501, 0.5602], ["O", "1a", 0.1155, 0.6424, 0.1063], ["O", "1a", 0.4506, 0.1083, 0.0492], ["O", "1a", 0.5474, 0.6088, 0.6616], ["O", "1a", 0.6112, 0.1161, 0.6637], ["O", "1a", 0.9645, 0.6384, 0.5547]], "relaxed_in": "r²SCAN+U (U = 1.7 eV on Mn and 1 eV on Cr)", "starting_structure": "a calculated one from the Alexandria database", "slab": {"atoms": 60, "thickness_A": 17.1, "surface_cell": {"a": 5.64, "b": 7.68, "gamma": 89.2}}}, "ground_state": {"method": "r²SCAN+U", "program": "dft", "energy_above_hull_meV_per_atom": 41, "magnetic_order": "ferromagnetic"}, "notes_on_the_results": {"notes": ["Relaxing forms new Bi–O bonds of 2.16 Å in place of severed ones.", "It moves Bi atoms by up to 1.3 Å, so the values are of a face that has rearranged, and may no longer end as it was cut.", "In HSE06 the crystal and the slab may have their open shells in different states, so its band edges are less sure.", "The surface stress isn't converged with thickness: a thinner slab gives 0.8 N/m.", "The cut breaks 6.9 Bi–O (2.25 to 2.43 Å), 6.9 Mn–O (1.97 to 2.35 Å) and 2.3 Cr–O (2.00 Å) bonds per nm², besides 2.3 Bi–O (2.69 Å) contacts, for the two new faces together.", "The values leave out spin–orbit coupling, which takes the crystal's gap from 0.74 to 0.72 eV, and can move both band edges."]}, "run_times": {"this_property": ["The learned potential PET-OMat, first guess at the structure, which DFT may not use (10 atoms): 8 s on 4 vCPUs (Intel Xeon).", "The learned potential PET-OMat, screening and relaxations of candidate slabs, 5 runs (at most 96 atoms): from 79 s (1 face) to 6.3 min (12 faces) on 16 vCPUs, summing to 13 min.", "r²SCAN+U single point, 26 runs (spin-polarised): from 12 s (10 atoms, 225 k-points) to 7.7 min (50 atoms, 110 k-points, cell with vacuum) on 16 vCPUs, summing to 62 min.", "r²SCAN+U relaxation in a fixed cell, 7 runs (spin-polarised): from 24 s (10 atoms, 240 k-points, 6 steps) to 4.5 min (50 atoms, 49 k-points, cell with vacuum, 5 steps) on 16 vCPUs (AMD EPYC), summing to 14 min.", "r²SCAN+U single point with band energies, 3 runs (spin-polarised): from 10 s (10 atoms, 175 k-points, bands at 1 k-point) to 7.1 min (50 atoms, 110 k-points, bands at 38 k-points, cell with vacuum) on 16 vCPUs (AMD EPYC), summing to 11 min.", "r²SCAN+U single point with band energies (10 atoms, 4×4×4 k-mesh, bands at 1 k-point, spin-polarised): 22 s on 4 vCPUs (AMD EPYC).", "HSE06 single point with band energies (10 atoms, 4×4×4 k-mesh, bands at 2 k-points, spin-polarised): 48 s on 16 vCPUs (AMD EPYC).", "HSE06 single point, 2 runs (spin-polarised, cell with vacuum): 30 min (30 atoms, 16 k-points) and 40 min (40 atoms, 9 k-points) on 16 vCPUs (AMD EPYC).", "Together these used 46 vCPU-hours.", "These runs were for 5 cuts of its faces together."]}}